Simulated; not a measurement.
{"formula": "K4CdBr6", "space_group": "R-3c", "property": "Seebeck coefficient against doping and temperature", "of": {"carriers": "holes"}, "method": {"name": "Boltzmann equation at a constant relaxation time, on HSE06's bands with spin–orbit coupling, as our own script fitted them to its levels and r²SCAN's", "program": "The DFT code and BoltzTraP2 26.3.1", "known_error": "In our only tests with gaps over 1 eV in r²SCAN, on three oxides and TiCoSb, whose gaps reach 2.2 eV, it fell short of all 14 measured coefficients, typically by a third. Our checks add no k-points between the lines that a note describes, so a value can occasionally be off by several times what they show, above all where many bands cross near an edge, as in a supercell."}, "notes": ["Each mass is that of one parabolic band with as many holes and the same conductivity or Seebeck coefficient.", "The values without an axis are for grains of all orientations side by side.", "While one sign of carrier conducts, the coefficient depends on how the relaxation time changes with energy, and not on its length. The second set of values has scattering in proportion to the density of states, which in doped crystals missed measurements by more, nearly always falling short, and sometimes had the wrong sign.", "Doping only moves the Fermi level in the static crystal's bands, which is crude at 10²¹ per cm³. Phonon drag and polarons are left out, and whether the crystal can be so doped or so heated isn't calculated.", "The remaining notes are on the crystal's structure and ground state.", "The gap of a halide in r²SCAN+rVV10 is typically 25 to 35% too narrow, by our tests."], "caution": "Some of these results are doubtful; see the notes after them.", "values": {"net_doping_per_cm3": [1e+18, 1e+19, 1e+20, 1e+21], "seebeck_coefficient_microvolt_per_K": {"300 K": [718, 520, 323, 136], "600 K": [784, 585, 387, 190], "900 K": [816, 617, 419, 220]}, "seebeck_coefficient_with_scattering_by_density_of_states_microvolt_per_K": {"300 K": [681, 483, 286, 111], "600 K": [767, 569, 371, 179], "900 K": [808, 609, 411, 215]}, "seebeck_coefficient_by_axis_microvolt_per_K": {"a": {"300 K": [null, null, null, null], "600 K": [null, null, null, null], "900 K": [null, null, null, null]}, "c": {"300 K": [729, 530, 333, 145], "600 K": [785, 586, 388, 189], "900 K": [811, 612, 414, 214]}}, "conductivity_over_relaxation_time_1e18_per_ohm_m_s": {"300 K": [null, null, null, null], "600 K": [0.0031, 0.031, 0.31, 2.7], "900 K": [0.0023, 0.023, 0.23, 2.1]}, "conductivity_over_relaxation_time_by_axis_1e18_per_ohm_m_s": {"a": {"300 K": [null, null, null, null], "600 K": [null, null, null, null], "900 K": [null, null, null, null]}, "c": {"300 K": [0.0038, 0.038, 0.37, 3.1], "600 K": [0.0024, 0.024, 0.24, 2.2], "900 K": [0.0018, 0.018, 0.18, 1.6]}}, "fermi_level_below_the_valence_band_top_eV": {"300 K": [-0.17, -0.11, -0.05, 0.02], "600 K": [-0.39, -0.27, -0.15, -0.02], "900 K": [-0.62, -0.44, -0.26, -0.07]}, "conductivity_mass_in_electron_masses": {"300 K": [null, null, null, null], "600 K": [9.1, 9.1, 9.2, 10], "900 K": [12, 12, 12, 13]}, "seebeck_mass_in_electron_masses": {"300 K": [5.7, 5.7, 5.7, 5.3], "600 K": [4.7, 4.7, 4.7, 4.4], "900 K": [4.0, 4.0, 4.0, 3.8]}, "highest_power_factor_over_relaxation_time_1e10_W_per_m_K2_s": {"300 K": null, "600 K": 9.9, "900 K": 10}, "doping_at_that_power_factor_per_cm3": {"300 K": null, "600 K": 1e+21, "900 K": 1e+21}, "seebeck_coefficient_at_that_power_factor_microvolt_per_K": {"300 K": null, "600 K": 190, "900 K": 220}, "gap_of_these_bands_eV": 4.46}, "structure": {"cell": {"a": 12.6, "c": 15.493}, "sites": [["K", "6a", 0, 0, 0.25], ["K", "18e", 0.3823, 0, 0.25], ["Cd", "6b", 0, 0, 0], ["Br", "36f", 0.0344, 0.1955, 0.396]], "relaxed_in": "r²SCAN+rVV10", "starting_structure": "a calculated one from the Materials Cloud three-dimensional crystals database, as copied in the data set Massive Atomic Diversity"}, "ground_state": {"method": "r²SCAN+rVV10", "program": "dft", "energy_above_hull_meV_per_atom": 0, "magnetic_order": "none"}, "notes_on_the_results": {"notes": ["The holes are so heavy that they may hop rather than move in bands, which the calculation assumes.", "The bands are r²SCAN's, corrected by a fit to HSE06's own levels at 34 k-points. Near the edges the fit misses a point that is left out of it by about 2 meV, on average.", "The bands have a gap of 4.46 eV, against a gap of 3.89 eV in r²SCAN with spin–orbit coupling.", "Within 0.3 eV of their top, the valence bands have maxima at the zone-boundary point k = (0, 0.5, 1) (one valley), at the zone-boundary point k = (0, 0, 1.5) (one valley, 0.02 eV lower), at the zone-boundary point k = (0, 0, 1.5) (one valley, 0.06 eV lower), at Γ (one valley, 0.13 eV lower) and further off at other points. Here k is in the reciprocal axes of the conventional cell. Valleys with a barrier of under 15 meV between them count as one. Where two bands cross, the interpolation can make the crossing look like a valley.", "The sums count the calculated bands' states within 1.2 eV of the band edges, with BoltzTraP2's limit on the Fermi function's argument (fd._FD_XMAX) set to 60. For the second set, our script finds the mean squared velocity at each energy in bins of 0.005 meV, on up to eight randomly shifted k-meshes.", "BoltzTraP2 interpolated the bands from 248 k-points that symmetry leaves distinct, and misses further points near the edges by about 1 meV. The crystal's lattice planes lie up to 8.9 Å apart, so each k-point near a band edge was put on a line of 12 across the zone, at right angles to those planes. As a check, the sums were repeated with lines of half as many, with other random shifts. That changes the given tables of Seebeck coefficients and conductivities by 5% or less, with a coefficient's size taken as at least 86 μV/K and at most 500. Any that it changes by over 5%, or doesn't give, is null, as is an axis's coefficient wherever its conductivity is. So is any mass or power factor that rests on one, or itself changes by over 10%, or whose best doping isn't settled.", "The highest power factor is sought among the dopings of 10¹⁷ to 10²¹ per cm³ that give the coefficient the carriers' own sign, and leave the Fermi level within 0.5 eV of the gap. At 600 and 900 K it is still rising at one of those limits."]}, "run_times": {"this_property": ["r²SCAN single point, 2 runs (22 atoms): 16 s (3×3×3 k-mesh) and 21 s (54 k-points) on 4 vCPUs (AMD EPYC).", "r²SCAN single point with band energies (22 atoms, 3×3×3 k-mesh, bands at 28 k-points): 13 s on 16 vCPUs (AMD EPYC).", "r²SCAN single point with band energies (22 atoms, 3×3×3 k-mesh, bands at 9 k-points): 19 s on 4 vCPUs (AMD EPYC).", "r²SCAN+SOC single point with band energies, 5 runs (22 atoms, 3×3×3 k-mesh): from 10 s (bands at 3 k-points) to 49 s (bands at 59 k-points) on 16 vCPUs (AMD EPYC), summing to 1.9 min.", "Gaussian-process model of a hybrid's correction to the bands, 3 runs: 1 to 2 s each on 4 vCPUs (AMD EPYC), summing to 4 s.", "HSE06+SOC single point with band energies, 5 runs (22 atoms, 2×2×2 k-mesh, bands at 6 k-points, light settings): 2.8 to 5.2 min each on 32 vCPUs (Intel Xeon), summing to 20 min.", "r²SCAN+SOC single point with band energies, 3 runs (22 atoms, 3×3×3 k-mesh, bands at 66 k-points): 81 s to 3.0 min each on 16 vCPUs (Intel Xeon), summing to 6.5 min.", "BoltzTraP2, band interpolation and Boltzmann transport, 2 runs (22 atoms, 24 bands): 15 s (248 irreducible k-points) and 15 s (170 irreducible k-points) on 4 vCPUs (AMD EPYC).", "BoltzTraP2, band interpolation and search for valleys (22 atoms, 24 bands, 56 irreducible k-points): 2 s on 4 vCPUs (AMD EPYC).", "Together these used 13 vCPU-hours."]}}